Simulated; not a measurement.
{"formula": "RbKEu2Bi2", "space_group": "P4mm", "property": "a calculation that gave no result", "of": {"calculation": "magnetocrystalline anisotropy", "settings": {"functional": "r2SCAN", "self-consistent": true}}, "method": {"name": "magnetocrystalline anisotropy, for the crystal as relaxed in r²SCAN+rVV10", "program": "dft"}, "notes": ["The remaining notes are on the crystal's structure and ground state.", "r²SCAN can make the volume of a compound of divalent Eu 5% too small.", "r²SCAN puts europium's filled 4f states too high, so the real gap may be much wider than r²SCAN's.", "With spin–orbit coupling a gap in r²SCAN+rVV10 is usually too narrow, so it needn't be nearer the real one than the gap without.", "r²SCAN+rVV10 can choose the wrong magnetic order, or give one to a crystal that really has none."], "caution": "The crystal's structure or ground state is in some doubt; see the notes after the results.", "structure": {"cell": {"a": 5.51, "c": 8.652}, "sites": [["Rb", "1a", 0, 0, 0], ["K", "1b", 0.5, 0.5, 0.2622], ["Eu", "2c", 0.5, 0, 0.632], ["Bi", "1a", 0, 0, 0.4209], ["Bi", "1b", 0.5, 0.5, 0.8456]], "relaxed_in": "r²SCAN+rVV10", "starting_structure": "a calculated one from the Open Quantum Materials Database"}, "ground_state": {"method": "r²SCAN+rVV10", "program": "dft", "energy_above_hull_meV_per_atom": 42, "magnetic_order": "ferromagnetic", "kind_of_order_is_decided_in_this_method": false}, "notes_on_the_results": {"notes": ["The anisotropy is not settled, since in the self-consistent runs with spin–orbit coupling it has next to no gap. Second variation gives K = 0.0002 MJ/m³, which isn't given as a value. Spin–orbit coupling is added to the collinear state by second variation. In r²SCAN the spin moments within atomic spheres are Eu 6.93, Bi1 −0.07, Bi2 −0.07 μB. The net spin moment gives μ₀M = 0.62 T. Without spin–orbit coupling, and on a rough k-mesh, the gap is about 0.2 eV. The finest k-mesh has 512 points, with 147 empty bands and a smearing of 0.05 eV.", "The remaining notes are on the crystal's structure and ground state.", "The magnetic order is undecided, since the lowest states are too close to rank with confidence.", "The gap depends on the order: in r²SCAN+rVV10 and on the same k-points, another state, with opposed spins and no net moment, has a gap that is 0.10 eV wider."]}, "run_times": {"this_calculation": ["r²SCAN single point with force-theorem magnetic anisotropy, 2 runs (6 atoms, 64 k-points, spin-polarised): 64 s and 11 min (512-point k-mesh for the non-self-consistent bands) on 4 vCPUs.", "pymatgen, Ewald sums of magnetic dipoles: 1 s on 4 vCPUs (AMD EPYC).", "r²SCAN+SOC single point (6 atoms, 64 k-points): 3.9 min on 4 vCPUs (Intel Xeon).", "Together these used 63 vCPU-minutes."]}}